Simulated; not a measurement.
{"step": "CHNH2* → CHNH* + H*", "face": "Co(0001)", "about": "Part of a network of reactions for the thermal atomic layer deposition of Co on itself. The slab was cut from the crystal at rev-vdW-DF2's lattice (a = 2.478, c = 4.003 Å), and is 6.0 Å thick, with its lowest 50% of atoms held. It's a magnet in rev-vdW-DF2, with up to 1.7 μB on an atom, and the learned potentials that proposed its structures take no spin. In rev-vdW-DF2's tests of this slab with Cl, CO and an adatom, a finer k-mesh than the energies' moved an energy of adsorption by up to 0.02 eV (1.2%), a wider cell (where the site was the same) by 0.01 eV (0.7%), and more held layers by 0.02 eV (0.9%), where the percentages are of those energies' mean size. r²SCAN+rVV10 makes the clean slab a stronger magnet than rev-vdW-DF2 does (1.80 μB an atom against 1.67), and can stand apart on it: counted from CH₄ and H₂, it puts a C atom 0.67 eV higher, against at most 0.13 on the pure metals without spin.", "method": "Plane-wave PAW DFT in our DFT code. rev-vdW-DF2 made the structures and vibrations, from starts that learned potentials proposed, and r²SCAN+rVV10, optB88-vdW and RPBE are single points on those structures. optB88-vdW is close kin to rev-vdW-DF2, so their agreement shows little, and RPBE has no dispersion, so it binds large fragments too weakly. A star marks what is adsorbed. Each fragment is alone in its cell on a clean face, where a film that grows is crowded and rough. Energies are electronic, with no zero-point energy unless they say so. The slab is Co64, with its lowest 32 atoms held, in a cell of 0.85 nm² by 22.5 Å, with a dipole correction. Its k-mesh is 2×2 shifted for structures and 3×3 shifted for energies, which are extrapolated from a Gaussian smearing of 0.2 eV. Each energy had a search for lower electronic states. rev-vdW-DF2's also tested for a magnet, and the other methods have spin only where it found one. Wavenumbers are with the slab held still, so by the reduced mass the stretch of a bond to one of its atoms is too low, by up to about half where that atom is much the lighter. Reactants and products are each at their lowest found, and apart, from runs that aren't among those timed here. Atoms count as bonded within 1.22 times the sum of their covalent radii plus 0.1 Å, and hollows of different stacking aren't told apart.", "search": "The learned potential PET-MAD began 18 scans and 40 guesses with the bonds half made, and refined the lowest, which it also tried at 24 other places. Another learned potential climbed from 32 copies of the lowest tops. DFT tried 4 of the lowest paths, and a lower one may exist. Moves between sites and conformers are taken to be faster than the step. One calculator jumped between all these structures, which is the likely cause of any warning on its trajectory's energy.", "known_errors": ["Against 15 barriers of small molecules on Ru, Rh, Ir and NiAl, derived from measurements (three are those of functionals that match molecular beams, one of them RPBE), the mean absolute error was 0.41 eV (46% of the mean size) in rev-vdW-DF2, 0.50 (55%) in r²SCAN+rVV10, 0.35 (39%) in optB88-vdW and 0.16 (18%) in RPBE. On average rev-vdW-DF2 put the 7 from the gas 0.56 eV (77%) too low, the 5 splittings on the surface 0.29 eV (31%) too low and the 3 recombinations 0.28 eV (22%) too high. In rev-vdW-DF2, 29 differences between them of over 0.2 eV (0.87 on average) were 58% off, and 86% had the right sign. So rev-vdW-DF2 missed our pass mark (0.2 eV and 25%, with differences under 50% off and 85% right in sign). RPBE met it. Trends between faces are barely tested. No measured case had a halogen, a precursor or a large ligand, or was on Mo or a silicide.", "A random 162 steps were searched again on PET-MAD alone, about three times as hard and from another seed. In rev-vdW-DF2 its top was over 0.1 eV lower (about 14% of a typical barrier) in 24, and that much higher in 11. Only 10 of the lower ones were converged saddles that lead to the products, and those were at most 0.5 eV lower.", "As a test of the program alone, VASP made r²SCAN+rVV10 single points on the same structures for 1099 steps of smaller fragments without spin. Its barriers differed from our DFT code's by a mean 0.004 eV (0.6% of their mean size), and by at most 0.03."], "outcome": "The top is a saddle that was converged on DFT's forces, with a negative curvature along its mode. DFT relaxations from its two sides gave the structures before and after it. Those could stop at 0.05 eV/Å, so either may be a shelf and no true minimum.", "top_above_the_reactants_eV": {"rev-vdW-DF2": 0.86, "r²SCAN+rVV10": 0.95, "optB88-vdW": 0.88, "RPBE": 0.94, "range": "0.09 eV, 10% of their mean size (0.09 eV without RPBE)"}, "reaction_energy_eV": {"rev-vdW-DF2": -0.52, "r²SCAN+rVV10": -0.69, "optB88-vdW": -0.49, "RPBE": -0.4, "range": "0.29 eV, 55% of their mean size (0.20 eV without RPBE)", "signs": "agree"}, "rates": {"about": "By transition-state theory, at kT/h over the highest in free energy of the top and the two sides, with no tunnelling, diffusion or count of equivalent paths. Where two fragments meet, a constant is per site, and is to be multiplied by both coverages. The adsorbate's atoms vibrate harmonically on a rigid slab, with imaginary modes and those under 50 cm⁻¹ raised to that, which understates the entropy of what is loosely bound.", "°C": [200, 300, 400], "forward": {"rev-vdW-DF2_zero_point_change_to_the_top_eV": -0.14, "rev-vdW-DF2_prefactor_over_the_top_at_300_°C_per_s": "6.2e+12", "log10_rate_constant_per_s": {"rev-vdW-DF2": [5.1, 6.5, 7.5], "r²SCAN+rVV10": [4.2, 5.7, 6.8], "optB88-vdW": [4.9, 6.3, 7.3], "RPBE": [4.2, 5.8, 6.9], "range": [0.9, 0.8, 0.7], "range_without_RPBE": [0.9, 0.8, 0.7]}}, "backward": {"rev-vdW-DF2_zero_point_change_to_the_top_eV": -0.02, "rev-vdW-DF2_prefactor_over_the_top_at_300_°C_per_s": "9.6e+12", "log10_rate_constant_per_s": {"rev-vdW-DF2": [-1.6, 1.0, 2.8], "r²SCAN+rVV10": [-4.3, -1.2, 0.9], "optB88-vdW": [-1.5, 1.1, 2.9], "RPBE": [-1.1, 1.4, 3.1], "range": [3.2, 2.6, 2.2], "range_without_RPBE": [2.8, 2.3, 2.0]}}}, "in_rev-vdW-DF2": {"apart": {"CHNH2*": "C to 3 Co; N to 1 Co", "CHNH*": "C to 3 Co; N to 3 Co", "H*": "H to 3 Co"}, "along_the_path": {"before": {"eV_against_the_top_on_the_structures_mesh": -0.82, "parting_N3–H5_Å": 1.02, "bonded": "C to 3 Co; N to 1 Co"}, "top": {"eV_against_the_top_on_the_structures_mesh": 0.0, "parting_N3–H5_Å": 1.36, "bonded": "C to 2 Co; N to 2 Co; H to 1 Co"}, "after": {"eV_against_the_top_on_the_structures_mesh": -1.29, "parting_N3–H5_Å": 2.75, "bonded": "C to 2 Co; N to 2 Co; H to 3 Co"}}, "at_the_top": {"bonds_to_the_slab_Å": {"C1–Co(s)": [1.89, 2.02], "N3–Co(s)": [1.99, 2.06], "H5–Co(s)": [1.59]}, "own_bonds_Å": {"C1–H2": 1.1, "C1–N3": 1.4, "N3–H4": 1.03}, "bader_charge_e": -0.46, "bader_charges_e": {"C1": 0.02, "H2": 0.06, "N3": -1.05, "H4": 0.39, "H5": 0.12}, "work_function_eV": {"clean": 5.21, "with_it": 4.36}, "d_band_centre_of_the_bonded_atoms_when_clean_eV": -1.39, "moment_of_the_cell_μB": {"clean": 106.89, "with_it": 105.09}, "largest_move_of_a_slab_atom_Å": 0.12, "wavenumbers_cm-1": "1177i 180 213 290 431 521 620 692 815 1061 1125 1247 1644 2980 3321", "structure_Å": "C1 0.00 0.00 1.52; H2 0.03 -0.66 2.40; N3 0.61 1.25 1.67; H4 1.18 1.45 2.50; H5 -0.27 2.29 1.58; Co(s) -1.13 0.11 0.01; Co(s) 1.44 0.19 0.12; Co(s) 0.21 2.36 0.07"}}, "run_times": ["a search for a fragment's poses with the learned potential PET-MAD (69 atoms): 129 s on 16 vCPUs (Intel Xeon).", "a search for a step's saddles with the learned potential PET-MAD (69 atoms): 550 s on 16 vCPUs (Intel Xeon).", "rev-vdW-DF2 search for a saddle and its ends in our DFT code, with the learned potential PET-MAD choosing the steps, 2 runs (69 atoms): 1,030 to 3,731 s each on 16 vCPUs (Intel Xeon).", "rev-vdW-DF2 relaxation of a slab in our DFT code (64 atoms): 82 s on 16 vCPUs (Intel Xeon).", "rev-vdW-DF2 single point on a slab in our DFT code, with a search for lower electronic states, 3 runs (64 to 69 atoms): 138 to 294 s each on 16 vCPUs (AMD EPYC, Intel Xeon).", "r²SCAN+rVV10 single point on a slab in our DFT code, with a search for lower electronic states, 2 runs (64 to 69 atoms): 241 to 598 s each on 16 vCPUs (AMD EPYC, Intel Xeon).", "optB88-vdW single point on a slab in our DFT code, with a search for lower electronic states, 2 runs (64 to 69 atoms): 233 to 277 s each on 16 vCPUs (AMD EPYC, Intel Xeon).", "RPBE single point on a slab in our DFT code, with a search for lower electronic states, 2 runs (64 to 69 atoms): 124 to 235 s each on 16 vCPUs (AMD EPYC, Intel Xeon).", "searches for saddles and their ends with a learned potential, and not DFT (69 atoms): 16 s on one shared H100.", "rev-vdW-DF2 force constants of an adsorbate by finite differences in our DFT code (69 atoms): 1,023 s on 16 vCPUs (Intel Xeon)."]}